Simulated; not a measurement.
{"fragment": "HN(CH3)2", "formula": "C2H7N", "face": "PtSi(011)", "about": "Part of a network of reactions for the thermal atomic layer deposition of PtSi on itself. The slab was cut from the crystal at rev-vdW-DF2's lattice (a = 5.657, b = 3.626, c = 5.967 Å), and is 8.2 Å thick, with its lowest 50% of atoms held and Si outermost. In rev-vdW-DF2 it had the lowest surface energy of 37 endings of 9 low-index faces that aren't polar, each in its smallest cell, at chemical potentials midway between those of the film's equilibria with its two neighbouring solids. In rev-vdW-DF2's tests of this slab with Cl, CO and an adatom, a finer k-mesh than the energies' moved an energy of adsorption by up to 0.02 eV (1.4%), and more held layers by 0.11 eV (9.7%), where the percentages are of those energies' mean size.", "method": "Plane-wave PAW DFT. rev-vdW-DF2 made the structures and vibrations, from starts that learned potentials proposed, and r²SCAN+rVV10, optB88-vdW and RPBE are single points on those structures. optB88-vdW is close kin to rev-vdW-DF2, so their agreement shows little, and RPBE has no dispersion, so it binds large fragments too weakly. A star marks what is adsorbed. Each fragment is alone in its cell on a clean face, where a film that grows is crowded and rough. Energies are electronic, with no zero-point energy unless they say so. The slab is Pt48Si48, with its lowest 48 atoms held, in a cell of 1.58 nm² by 25 Å, with a dipole correction. Its k-mesh is 2×2 shifted for structures and 2×2 shifted for energies, which are extrapolated from a Gaussian smearing of 0.2 eV. Each energy had a search for lower electronic states. rev-vdW-DF2's also tested for a magnet, and the other methods have spin only where it found one. Free molecules and solids were relaxed in rev-vdW-DF2 too, in cells and meshes of their own, and each method has one cutoff for them and the slab. Atoms count as bonded within 1.22 times the sum of their covalent radii plus 0.1 Å, and hollows of different stacking aren't told apart. Wavenumbers are with the slab held still, so by the reduced mass the stretch of a bond to one of its atoms is too low, by up to about half where that atom is much the lighter.", "search": "The learned potential PET-MAD relaxed 112 starts, which were made by docking it at random sites. It then tried 64 changes to the lowest. Another learned potential relaxed 144 more starts. DFT relaxed 4 of the proposed structures.", "known_errors": ["Against 9 binding energies of H, O and small molecules on Ru, Rh and Ir, derived from measurements, the mean absolute error was 0.33 eV (29% of the mean size) in rev-vdW-DF2, 0.49 (43%) in r²SCAN+rVV10, 0.33 (29%) in optB88-vdW and 0.29 (25%) in RPBE. In rev-vdW-DF2, all of them were too strong. RPBE's error is mostly that of NH₃ and two alkanes, which it binds too weakly or not at all. In rev-vdW-DF2, 7 differences between them of over 0.2 eV (0.61 on average) were 25% off, and 100% had the right sign. So rev-vdW-DF2 missed our pass mark (0.2 eV and 25%, with differences under 50% off and 85% right in sign). Trends between faces are barely tested. No measured case had a halogen, a precursor or a large ligand, or was on Mo or a compound.", "A random 75 early fragments were searched again, about three times as hard and from another seed. In rev-vdW-DF2 that found a state over 0.1 eV lower (3% of a mean formation energy) in 6 of them, by at most 0.8 eV. The larger ones among them had had about 50 to 65 starts on PET-MAD, where later ones have 112."], "adsorption_energy_eV": {"reaction": "HN(CH3)2(g) → HN(CH3)2*", "rev-vdW-DF2": -1.67, "r²SCAN+rVV10": -1.93, "optB88-vdW": -1.68, "RPBE": -0.89, "range": "1.04 eV, 67% of their mean size (0.26 eV without RPBE)", "signs": "agree"}, "formation_energy_eV": {"reaction": "2 CH4(g) + NH3(g) → HN(CH3)2* + 2 H2(g)", "rev-vdW-DF2": 0.22, "r²SCAN+rVV10": 0.18, "optB88-vdW": 0.2, "RPBE": 1.31, "range": "1.13 eV, 237% of their mean size (0.04 eV without RPBE)", "signs": "agree"}, "desorption": {"about": "Whole, by detailed balance with an ideal gas, assuming that every collision sticks with no barrier, on 15 sites a nm². It may react sooner. The adsorbate's atoms vibrate harmonically on a rigid slab, with imaginary modes and those under 50 cm⁻¹ raised to that, which understates the entropy of what is loosely bound.", "°C": [200, 300, 400], "rev-vdW-DF2_zero_point_change_on_adsorbing_eV": 0.09, "free_energy_of_adsorption_at_10_Pa_eV": {"rev-vdW-DF2": [-0.34, -0.08, 0.17], "r²SCAN+rVV10": [-0.6, -0.35, -0.09], "optB88-vdW": [-0.35, -0.1, 0.16], "RPBE": [0.45, 0.7, 0.96]}, "log10_rate_constant_per_s": {"rev-vdW-DF2": [0.5, 3.3, 5.3], "r²SCAN+rVV10": [-2.3, 1.0, 3.3], "optB88-vdW": [0.3, 3.2, 5.2], "RPBE": [8.8, 10.2, 11.2], "range": [11.1, 9.2, 7.9], "range_without_RPBE": [2.8, 2.3, 2.0]}}, "in_rev-vdW-DF2": {"bonded": "N to 1 Si", "bonds_to_the_slab_Å": {"N5–Si(s)": [1.95]}, "own_bonds_Å": {"C1–N5": 1.49, "N5–C7": 1.49}, "bader_charge_e": 0.01, "bader_charges_e": {"C1": 0.27, "N5": -1.2, "C7": 0.27}, "work_function_eV": {"clean": 5.07, "with_it": 4.15}, "largest_move_of_a_slab_atom_Å": 0.19, "wavenumbers_cm-1": "52 71 85 212 224 241 251 404 452 856 990 1020 1047 1093 1201 1247 1364 1389 1413 1426 1436 1445 1450 2948 2952 3033 3034 3042 3051 3240", "poses_and_their_eV_above_it_on_the_structures_mesh": [["N to 1 Si", 0.0], ["N to 1 Si", 0.02]], "structure_Å": "C1 0.00 0.00 2.52; H2 0.24 0.12 3.59; H3 -0.52 -0.95 2.35; H4 -0.64 0.82 2.17; N5 1.27 -0.01 1.73; H6 1.72 0.92 1.84; C7 2.22 -1.05 2.21; H8 3.15 -0.98 1.64; H9 2.41 -0.91 3.28; H10 1.77 -2.04 2.03; Si(s) 0.96 -0.05 -0.19"}, "run_times": ["a search for a fragment's poses with the learned potential PET-MAD (106 atoms): 517 s on 16 vCPUs (AMD EPYC).", "relaxations with a learned potential, and not DFT (106 atoms): 25 s on one shared H100.", "rev-vdW-DF2 relaxation of a slab, 5 runs (96 to 106 atoms): 43 to 1,327 s each on 16 vCPUs (AMD EPYC, Intel Xeon).", "rev-vdW-DF2 single point on a slab, with a search for lower electronic states, 3 runs (96 to 106 atoms): 25 to 295 s each on 16 vCPUs (AMD EPYC).", "r²SCAN+rVV10 single point on a slab, with a search for lower electronic states, 2 runs (96 to 106 atoms): 137 to 158 s each on 16 vCPUs (AMD EPYC).", "optB88-vdW single point on a slab, with a search for lower electronic states, 2 runs (96 to 106 atoms): 42 to 62 s each on 16 vCPUs (AMD EPYC, Intel Xeon).", "RPBE single point on a slab, with a search for lower electronic states, 2 runs (96 to 106 atoms): 25 to 44 s each on 16 vCPUs (AMD EPYC).", "rev-vdW-DF2 force constants of an adsorbate by finite differences in the DFT code, 2 runs (106 atoms): 917 to 955 s each on 16 vCPUs (AMD EPYC, Intel Xeon)."]}